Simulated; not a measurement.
{"formula": "Ag2Zn8Al", "space_group": "C2/m", "property": "orbital make-up of the electronic states", "method": {"name": "r²SCAN, with Löwdin's projections of the states", "program": "our DFT code", "known_error": "In our tests on 61 crystals, our DFT code and VASP agreed within 0.05 eV on a centre and 1 point on a share nine times in ten, but another choice of orbitals often changes a share by 10 to 60% of itself, and typically moves a centre by 0.1 eV, or by 0.3 for an early metal's d and 0.7 for a metal's p."}, "notes": ["Our DFT code projects the states on free atoms' orbitals, made orthogonal by Löwdin's method, and our own script averages over energy, so counts and shares are approximate.", "A shell's centre is the mean energy of the middle 80% of its filled states, over all its element's atoms, and its marks are the means around their 10% and 90% points. Its count includes its share of the bonds, so a formally empty shell has one too.", "In our tests against measurement (in arXiv:1505.05245 and arXiv:2007.11150), r²SCAN put the d states of Zn and Cd 1.6 to 3.2 eV too high.", "Energies are from the Fermi level, and states are counted down to −12 eV, or −17 for Zn 3d and Al 3p. A shell may have gaps between its marks, so its centre is a mean and needn't be a level. Weight in a distant band can pull a mark far out, and the centre too.", "Densities of states are of both spins, and are converged to about 5%, except beside narrow peaks and in dips. Those at the Fermi level are averaged over about 0.1 eV, so beside a steep edge they take in its tail."], "caution": "Some of these results are doubtful; see the notes after them.", "values": {"filled_shells": {"Ag 4d": {"electrons_per_atom": 9.9, "centre_eV": -5.65, "lower_mark_eV": -7.1, "upper_mark_eV": -4.6}, "Zn 3d": {"electrons_per_atom": 10.0, "centre_eV": -7.99, "lower_mark_eV": -8.5, "upper_mark_eV": -7.4}, "Al 3p": {"electrons_per_atom": 3.5, "centre_eV": -4.29, "lower_mark_eV": -8.8, "upper_mark_eV": -0.9}}, "states_at_the_fermi_level_per_eV_per_atom": 0.28, "mean_states_per_eV_per_atom_in_ranges_from_the_fermi_level": {"−1.5 to 0 eV": 0.26, "−0.3 to 0 eV": 0.27, "0 to 0.3 eV": 0.29, "0 to 1.5 eV": 0.28}, "shares_at_the_fermi_level_percent": {"Al 3p": 10, "Ag 4d": 3, "Zn 3d": 2, "the rest": 84}, "states_at_the_fermi_level_per_eV_per_atom_of_its_element": {"Ag 4d": 0.051, "Zn 3d": 0.009, "Al 3p": 0.32}}, "structure": {"cell": {"a": 13.944, "b": 3.875, "c": 6.256, "beta": 103.95}, "sites": [["Ag", "4i", 0.2756, 0, 0.3549], ["Zn", "4i", 0.0881, 0, 0.451], ["Zn", "4i", 0.178, 0, 0.9086], ["Zn", "4i", 0.3639, 0, 0.8241], ["Zn", "4i", 0.4599, 0, 0.2736], ["Al", "2a", 0, 0, 0]], "relaxed_in": "r²SCAN", "starting_structure": "a calculated one from the Alexandria database"}, "ground_state": {"method": "r²SCAN", "program": "our DFT code", "energy_above_hull_meV_per_atom": 48, "magnetic_order": "none"}, "notes_on_the_results": {"notes": ["Within 1.5 eV of the Fermi level the density of states, per eV and atom and averaged over about 0.1 eV, is highest (0.31) at +0.55 eV. Within 1.5 eV of the Fermi level it is lowest (0.24) at −0.65 eV.", "The rest of the states lies in shells that aren't named, such as most elements' outer s, or in no orbital, as between the atoms. At the Fermi level it is so large that the named shells are a poor description. Most metals' empty p shells aren't projected on, so their neighbours' counts and shares take in part of that weight."]}, "run_times": {"this_property": ["Our DFT code, r²SCAN single point with density of states (11 atoms, 600 k-points, 3,564-point k-mesh for the density of states): 59 s on 16 vCPUs (AMD EPYC)."]}}